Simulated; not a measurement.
{"property": "core-level binding energies and their shifts (XPS)", "molecule": "SiMe3F", "molecule_name": "fluorotrimethylsilane", "structure_from": "One conformer of a single free molecule, which r²SCAN+rVV10 in our DFT code relaxed from the learned potential OrbMol's. Some such vapours are largely dimers, and some of these compounds may never have been made.", "series": ["Core levels of trimethylsilyl compounds, Me3SiX, as free molecules, changing the group X"], "definition": "A binding energy is the energy that takes one electron out of that atom's core shell, with the other electrons relaxed and the nuclei held, as in the main line of an X-ray photoelectron spectrum (XPS). It counts from the vacuum level. A shift is this line less the other, so that a positive one is a higher binding energy. Its initial-state part is the change in the depth of the shell's Kohn–Sham level without a hole, and its final-state part is the rest, which is negative where the hole is better screened. Satellites, multiplets and vibrations are left out.", "method": "Plane-wave PAW DFT in VASP 6.6.1, in r²SCAN, HSE06, RPBE and PBEsol, all on that one structure, with a cutoff of 450 eV, real-space projectors, Gaussian smearing of 0.05 eV and a cube 15 Å wide, with the Coulomb kernel cut off. The PAW files are Si_GW, C, H and F. Each energy is the difference of two self-consistent total energies, with and without the hole (ΔSCF). The hole is spherical and has no spin, and the rest of the core is frozen. The runs have no spin. The electron leaves the molecule. With a hole the bands' fillings are held, with few or no empty bands, so VASP's warnings of too few bands and of their order are expected. The energy is minimised until a step gains under 3 meV, or for at most 40 steps (twice, if those still gain over 30), in PBEsol from the ground state's orbitals, and then in each other functional from the last one's. That aims at the state which grows out of the ground state, though where the hole pulls an empty level down, electrons can drift into it. Charges are Bader's, from critic2, and count the hole's own. They're only a rough guide to a shift, since a hole makes its atom's basin swell, and the border between two atoms of one element moves easily.", "scale": "The calculation gives only differences, so each functional is made to match one measured line of each element, which no shift depends on: Si 2p3/2 at 107.1 eV in SiH4 gas (our estimate from the 107.3 eV that Ozaki et al., 2016 give for Si 2p, which we take for the doublet's centre); C 1s at 290.84 eV in CH4 gas (as given by Wang and Chong, 2025); F 1s at 694.31 eV in HF gas (as given by Beach, 1985).", "known_errors": "Our lab check was on free molecules. r²SCAN missed 90 measured shifts between two gases or two atoms of one by 0.14 eV on average, or 7% of their mean size (HSE06 by 0.16 eV, RPBE by 0.21 eV and PBEsol by 0.17 eV), and by 0.8 at most, and had the right sign in 86 of the 86 of 0.2 eV or more. That met our own marks. On the molecules by which we chose the PAW files, r²SCAN's shifts differed on average from those of all-electron PySCF, whose whole core relaxes, by 0.18 eV for Si (7%; 6 molecules; 0.11 eV in the final-state part alone), 0.05 eV for C (1%; 10 molecules; 0.03 eV in the final-state part alone) and 0.03 eV for F (3%; 8 molecules; 0.01 eV in the final-state part alone). A line also depends on its structure: bonds 0.02 Å shorter moved one molecule's Hf 4f by 0.22 eV.", "second_code": "PySCF repeated the shifts on the same structures, also with a spherical hole that has no spin, but always in the line's own shell, and with the whole core relaxed. Its r²SCAN has all electrons, scalar relativity (X2C), and Dyall's triple-zeta basis, with its core functions on the hole's atom. That missed 84 of our check's measured shifts by 0.14 eV on average, or 7%, where VASP's r²SCAN missed them by 0.13. Its CCSD(T) correlates the valence of a Hartree–Fock state, in which our own script holds the hole as a fixed potential. It has no relativity, and def2-TZVP, which is uncontracted on the hole's atom. That missed 59 of our check's measured shifts by 0.07 eV on average, or 3%, where VASP's r²SCAN missed them by 0.10.", "lines": [{"line": "Si 2p3/2", "atom": "Si1", "which_is": "Si bonded to F and 3 C", "atoms_like_it_with_itself": 1, "bond_lengths_ang": {"F": [1.61], "C": [1.86, 1.86, 1.86]}, "binding_energy_eV": {"r²SCAN": 107.05, "HSE06": 107.09, "RPBE": 106.94, "PBEsol": 107.02}, "shifts": [{"from": "free SiH4's Si bonded to 4 H", "eV": {"r²SCAN": -0.05, "HSE06": -0.01, "RPBE": -0.16, "PBEsol": -0.08}, "initial-state_part_in_r²SCAN_eV": 0.17, "final-state_part_in_r²SCAN_eV": -0.22}], "that_shift_in_PySCF": {"eV": {"r²SCAN": -0.19, "CCSD(T)": -0.05}}, "in_r²SCAN": {"bader_charge_without_and_with_the_hole_e": [2.92, 2.18]}}, {"line": "C 1s", "atom": "C2", "which_is": "C bonded to 3 H and Si", "atoms_like_it_with_itself": 3, "bond_lengths_ang": {"H": [1.09, 1.09, 1.09], "Si": [1.86]}, "binding_energy_eV": {"r²SCAN": 290.13, "HSE06": 290.16, "RPBE": 290.1, "PBEsol": 290.19}, "shifts": [{"from": "free CH4's C bonded to 4 H", "eV": {"r²SCAN": -0.71, "HSE06": -0.68, "RPBE": -0.74, "PBEsol": -0.65}, "initial-state_part_in_r²SCAN_eV": 0.02, "final-state_part_in_r²SCAN_eV": -0.73}], "that_shift_in_PySCF": {"eV": {"r²SCAN": -0.73, "CCSD(T)": -0.72}}, "in_r²SCAN": {"bader_charge_without_and_with_the_hole_e": [-0.69, -1.38]}}, {"line": "F 1s", "atom": "F3", "which_is": "F bonded to Si", "atoms_like_it_with_itself": 1, "bond_lengths_ang": {"Si": [1.61]}, "binding_energy_eV": {"r²SCAN": 691.86, "HSE06": 691.78, "RPBE": 691.72, "PBEsol": 691.84}, "shifts": [{"from": "free HF's F bonded to H", "eV": {"r²SCAN": -2.45, "HSE06": -2.53, "RPBE": -2.59, "PBEsol": -2.47}, "initial-state_part_in_r²SCAN_eV": -0.81, "final-state_part_in_r²SCAN_eV": -1.64}], "that_shift_in_PySCF": {"eV": {"r²SCAN": -2.43, "CCSD(T)": -2.29}}, "in_r²SCAN": {"bader_charge_without_and_with_the_hole_e": [-0.86, -0.01]}}], "agreement_of_the_functionals": {"shifts_whose_sign_they_agree_on": 2, "shifts_whose_sign_they_disagree_on": 0, "other_shifts_within_0.1_eV_of_zero_in_one_or_more": 1, "their_mean_span": "0.12 eV, or 12% of the shifts' mean size"}, "structure": {"about": "In Å. The atoms with lines are numbered.", "atoms": ["Si1 0.00 0.00 0.00", "C2 -0.43 -1.42 1.11", "F3 1.11 0.88 0.76", "C 0.76 -0.58 -1.59", "H 1.05 0.27 -2.22", "H 0.05 -1.18 -2.17", "H 1.65 -1.18 -1.41", "H 0.45 -2.04 1.32", "H -0.82 -1.07 2.07", "H -1.18 -2.07 0.65", "C -1.46 1.10 -0.30", "H -1.87 1.48 0.65", "H -2.26 0.57 -0.81", "H -1.19 1.96 -0.91"]}, "run_times": ["a molecule's ground state and core hole in PySCF, in r²SCAN, 3 runs (14 atoms): 98 to 157 s each on 16 vCPUs (AMD EPYC, Intel Xeon).", "a molecule's ground state and core hole in PySCF, in CCSD(T), 3 runs (14 atoms): 717 to 1,015 s each on 16 vCPUs (Intel Xeon)."]}